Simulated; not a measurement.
{"formula": "BaSi(PO4)2", "space_group": "C2/m", "property": "band gap under pressure", "method": {"name": "r²SCAN, from cells of slightly less and more volume with the shape and atoms relaxed, at 0 K", "program": "dft", "known_error": "In our tests of r²SCAN on nine mostly stiff crystals without moments, the gap's dE/d ln V was on average 1.0 eV from the measured one and its dE/dP 7 meV per GPa, though a soft crystal's error per GPa can be many times that."}, "notes": ["The remaining notes are on the crystal's structure and ground state.", "The gap in r²SCAN is typically 20 to 30% too narrow, by our tests."], "values": {"gap_slope_with_pressure_meV_per_GPa": 68.0, "gap_slope_with_log_volume_eV": -5.28, "least_direct_gap_slope_with_log_volume_eV": -5.45, "hydrostatic_bulk_modulus_GPa": 77.6}, "structure": {"cell": {"a": 7.902, "b": 4.974, "c": 7.658, "beta": 94.73}, "sites": [["Ba", "2a", 0, 0, 0], ["Si", "2c", 0, 0, 0.5], ["P", "4i", 0.3658, 0, 0.6909], ["O", "4i", 0.2171, 0, 0.5524], ["O", "4i", 0.3203, 0, 0.8793], ["O", "8j", 0.0233, 0.2478, 0.3348]], "relaxed_in": "r²SCAN", "starting_structure": "a calculated one from the Open Quantum Materials Database"}, "ground_state": {"method": "r²SCAN", "program": "dft", "energy_above_hull_meV_per_atom": 0, "band_gap_eV": 6.22, "magnetic_order": "none"}, "notes_on_the_results": {"notes": ["With 2% less and more volume (steps of 0.02 in ln V), and the shape and atoms relaxed, the pressure changes by +1.60 and −1.50 GPa, which is a bulk modulus of 77.6 GPa. Each 1% of volume changes a by 0.48%, b by 0.07% and c by 0.42%, and the angles too.", "The r²SCAN gap changes by +102 meV when squeezed and by −109 meV when stretched, so dE/d ln V is −5.28 eV and dE/dP is 68.0 meV per GPa.", "The least direct gap changes by +105 meV when squeezed and by −113 meV when stretched, so its dE/d ln V is −5.45 eV and its dE/dP is 70.3 meV per GPa."]}, "run_times": {"this_property": ["r²SCAN relaxation in a fixed cell, 7 runs (12 atoms, 256 k-points): from 9 s (2 steps) to 16 s (6 steps) on 16 vCPUs (AMD EPYC), summing to 87 s.", "r²SCAN single point with band energies, 3 runs (12 atoms, 64 k-points, bands at 42 k-points): 8 to 9 s each on 4 vCPUs (AMD EPYC), summing to 26 s.", "Together these used 25 vCPU-minutes."]}}